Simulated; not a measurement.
{"material": "amorphous Hf₅₈Al₄₂ oxynitride with 7% N", "family": "amorphous high-κ oxides", "design": {"base": "Al", "second": "Hf", "second_percent": 58, "third": null, "third_percent": 0, "fourth": null, "fourth_percent": 0, "nitrogen": 7}, "nominal_atomic_percent": {"Al": 15.39, "Hf": 21.25, "N": 4.44, "O": 58.93}, "method": "The learned potential PET-MAD-S 1.6 cooled 6 melts of about 101 atoms (starting temperature 3700 to 4400 K) at 81 to 97 K/ps, with its pressure corrected to DFT's, to 45% of their starting temperature, and then to 300 K in a few ps. r²SCAN+rVV10 then relaxed each glass's atoms and volume at 0 K. Springs kept the hot anions from pairing. So fast a quench leaves more disorder than a real glass has, and the composition may really crystallise or unmix. VASP then calculated the cells in r²SCAN+rVV10 at one k-point, without spin. A cell counts as relaxed if no force is over 0.15 eV/Å. A learned potential proposes how the ions follow a strain or a field, and directions in which it slides are pinned. That can leave one cell's modulus a fifth too high. The moduli are Voigt's averages, an upper bound. Neighbours are counted within 1.32 times the cation's usual distance to its three nearest anions, and their means are over the cations. The mean bond length averages each kind of bond's median. The formation energy is from the elements' crystals and molecules, whose runs had their own cutoff and k-meshes, with no correction. The electrons' responses are plain r²SCAN's. The spectrum is of independent electrons on a finer mesh, with the empty bands raised by HSE06's shift. Tauc's line is fitted where α is 30,000 to 200,000 per cm, and no gap is given where it ends well below the cells' lowest transitions. The index is at 633 nm, from ε∞ in a finite field, with that spectrum's dispersion.", "check_against_measurements": {"summary": "Against measurements on dense films and bulk glasses of oxides and oxynitrides, this method's mean error, and its root-mean-square error in a change, were: density 1% low and 5% (45 cases); Young's modulus 18% low and 21% (29 cases); index 1% high and 3% (34 cases); dielectric constant κ 3% low and 37% (76 cases); Tauc gap 13% low and 23% (31 cases, and 1 with no value). Over amorphous materials of all sorts, they were 1% high and 2% for 50 bond lengths, and 1% high and 13% for 53 coordination numbers. No formation energy or thermal conductivity was compared.", "properties": {"density": {"bar": "met", "least_change_taken_as_resolved": "12%"}, "Young's modulus": {"bar": "missed, with an error in a change of 21% (23% among films), against a bar of 11% and 64% for predicting no change", "least_change_taken_as_resolved": "26%"}, "refractive index": {"bar": "missed, with an error in a change of 4.1% among films, against a bar of 3.5% and 19% for predicting no change", "least_change_taken_as_resolved": "7%"}, "dielectric constant κ": {"bar": "missed, with an error in a change of 37% (45% among films), against a bar of 15% and 90% for predicting no change", "least_change_taken_as_resolved": "57%"}, "Tauc gap": {"bar": "missed, with an error in a change of 23%, against a bar of 9% and 39% for predicting no change", "least_change_taken_as_resolved": "26%"}, "mean bond length": {"bar": "missed, with an error in a change of 2.7% among films, against a bar of 2% and 22% for predicting no change", "least_change_taken_as_resolved": "4%"}, "mean coordination number": {"bar": "missed, with an error in a change of 13% (15% among films), against a bar of 10% and 69% for predicting no change", "least_change_taken_as_resolved": "17%"}}}, "density_g_per_cm3": {"mean": 7.423, "standard_error": 0.095, "cells": 6}, "youngs_modulus_gpa": {"mean": 155.47, "standard_error": 10.625, "cells": 6}, "refractive_index": {"mean": 1.999, "standard_error": 0.013, "cells": 4}, "static_dielectric_constant": {"mean": 14.894, "standard_error": 0.857, "cells": 4}, "tauc_gap_ev": {"mean": 4.75, "standard_error": 0.044, "cells": 4}, "mean_coordination": {"mean": 5.599, "standard_error": 0.079, "cells": 6}, "mean_bond_length_angstrom": {"mean": 2.01, "standard_error": 0.007, "cells": 6}, "formation_energy_ev_per_atom": {"mean": -3.377, "standard_error": 0.007, "cells": 6}, "reuss_lower_bound_on_youngs_modulus_gpa": 136.927, "neighbours": {"Al": {"N": {"number": 0.312, "median_distance_angstrom": 1.885}, "O": {"number": 4.344, "median_distance_angstrom": 1.82}}, "Hf": {"N": {"number": 0.605, "median_distance_angstrom": 2.146}, "O": {"number": 5.674, "median_distance_angstrom": 2.105}}, "N": {"Al": {"number": 1.074, "median_distance_angstrom": 1.885}, "Hf": {"number": 2.889, "median_distance_angstrom": 2.146}}, "O": {"Al": {"number": 1.132, "median_distance_angstrom": 1.82}, "Hf": {"number": 2.05, "median_distance_angstrom": 2.105}}}, "spectrum": {"note": "Near and below the gap it includes the defect states that so fast a quench leaves.", "photon_energy_ev": [3.8, 4.3, 4.8, 5.3, 5.8, 6.3, 6.8, 7.3, 7.8], "epsilon_2": [0.0, 0.005, 0.035, 0.225, 0.693, 1.316, 2.095, 3.154, 3.801]}, "notes_on_the_results": {"remarks": ["HSE06's highest filled and lowest empty levels at Γ, which may be a defect's, lie 4.94, 4.45, 4.75, 4.34 eV apart in the cells. It puts the six levels on each side of the gap 1.01 eV further apart, on average, than r²SCAN does.", "Tauc's line is fitted to the cells' mean r²SCAN spectrum of independent electrons, raised by that much, where α is 30,000 to 200,000 cm⁻¹. α first reaches 10,000 cm⁻¹ at 5.10 eV and 100,000 cm⁻¹ at 5.95 eV.", "The cells' own indices are 2.014, 2.023, 1.965, 1.992, and those cells' mean density is 7.428 g/cm³."]}, "run_times": ["melt and quench on the learned potential PET-MAD-S 1.6 (with VASP's single points, to correct its pressure), 6 runs (101 atoms): 5,407 to 6,316 s each on 4 vCPUs (Intel Xeon).", "r²SCAN+rVV10 relaxation in VASP, 6 runs (101 atoms): 312 to 595 s each on 16 vCPUs (AMD EPYC).", "r²SCAN response to a field in VASP, 4 runs (101 atoms): 890 to 1,664 s each on 16 vCPUs (AMD EPYC, Intel Xeon).", "r²SCAN+rVV10 force constants in VASP, 4 runs (101 atoms): 515 to 712 s each on 16 vCPUs (AMD EPYC, Intel Xeon).", "r²SCAN+rVV10 elastic constants in VASP, 6 runs (101 atoms): 848 to 1,304 s each on 16 vCPUs (AMD EPYC, Intel Xeon).", "HSE06 levels in VASP, 4 runs (101 atoms): 130 to 341 s each on 16 vCPUs (AMD EPYC, Intel Xeon).", "r²SCAN optical spectrum in VASP, 4 runs (101 atoms): 463 to 700 s each on 16 vCPUs (AMD EPYC)."]}